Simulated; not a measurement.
{"formula": "Mn4Au2CN", "space_group": "P-3m1", "property": "plasma frequency and Fermi velocity", "method": {"name": "r²SCAN", "program": "The DFT code and BoltzTraP2 26.3.1", "known_error": "In our tests on 28 metals, its plasma frequencies missed the measured ones by 13% in the median and were mostly too high, most of all in the magnets Fe and FeSn, at 1.7 and 2.6 times the measured."}, "notes": ["BoltzTraP2 interpolated the bands from 1969 irreducible k-points. The sums over the Fermi surface are at 300 K, without spin–orbit coupling, averaged over magnetic domains. The plasma frequency is Drude's, unscreened. All electrons are taken to have one mean free path λ, which isn't calculated. Correlations that make electrons heavier are left out.", "These are the figures of the magnetic order that is given, and can change much with that order.", "The remaining notes are on the crystal's structure and ground state.", "r²SCAN can give a metal moments that are too large, or that the real one lacks, and can choose the wrong order.", "r²SCAN's large moments on Mn made several metals' volumes over 5% too large in our tests."], "caution": "The crystal's structure or ground state is in some doubt; see the notes after the results.", "values": {"plasma_frequency_eV": 3.05, "rms_fermi_velocity_1e5_m_per_s": 3.7, "resistivity_times_mean_free_path_1e-16_ohm_m2": 22.1, "lowest_plasma_frequency_eV": 2.22, "highest_plasma_frequency_eV": 3.39, "resistivity_times_mean_free_path_along_best_axis_1e-16_ohm_m2": 18.1, "resistivity_times_mean_free_path_along_worst_axis_1e-16_ohm_m2": 39.2}, "structure": {"cell": {"a": 2.98, "c": 13.294}, "sites": [["Mn", "2d", "1/3", "2/3", 0.083], ["Mn", "2d", "1/3", "2/3", 0.4141], ["Au", "2d", "1/3", "2/3", 0.7508], ["C", "1a", 0, 0, 0], ["N", "1b", 0, 0, 0.5]], "relaxed_in": "r²SCAN", "starting_structure": "a calculated one from the Open Quantum Materials Database"}, "ground_state": {"method": "r²SCAN", "program": "dft", "energy_above_hull_meV_per_atom": 122, "magnetic_order": "antiferromagnetic"}, "notes_on_the_results": {"notes": ["The plasma frequency is 3.39 eV in the ab plane and 2.22 along c, with a root mean square of 3.05. On their own k-mesh, these sums have 0.33 states per eV and atom at the Fermi level.", "The resistivity times λ is 18.1 × 10⁻¹⁶ Ω m² in the ab plane and 39.2 along c, with a harmonic mean of 22.1.", "The remaining notes are on the crystal's structure and ground state.", "In its magnetic order, a distortion strains the crystal by up to 0.5% and shifts atoms by up to 0.06 Å, which is averaged out in the structure that is given."]}, "run_times": {"this_property": ["r²SCAN single point with band energies, 12 runs (16 atoms, 576 k-points, spin-polarised): from 26 s (bands at 110 k-points) to 1.9 min (bands at 270 k-points) on 16 vCPUs, summing to 13 min.", "BoltzTraP2, band interpolation and Boltzmann transport, 4 runs (16 atoms, 16 bands): from 4 s (110 irreducible k-points) to 29 s (1,969 irreducible k-points) on 4 vCPUs (AMD EPYC), summing to 48 s.", "Together these used 3.5 vCPU-hours."]}}